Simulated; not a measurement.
{"formula": "SrIn2I4", "space_group": "C2/m", "property": "effective masses", "method": {"name": "r²SCAN+rVV10 without spin–orbit coupling or phonons, as the bare bands' conductivity masses, averaged over each edge's carriers at 300 K", "program": "The DFT code and BoltzTraP2 26.3.1", "known_error": "In our tests against HSE06 with spin–orbit coupling, r²SCAN's mean masses were 8% off for the electrons of 12 semiconductors and 13% off for the holes of nine, which were mostly too light."}, "notes": ["A carrier's mass is the harmonic mean over directions.", "The distance to the next band is the least at one k-point, among the states within 0.1 eV of the edge.", "Spin–orbit coupling on its heavy atoms can change the masses markedly.", "Coordinates of k are in the reciprocal axes of the conventional cell.", "The remaining notes are on the crystal's structure and ground state.", "The gap of a halide in r²SCAN+rVV10 is typically 25 to 35% too narrow, by our tests."], "structure": {"cell": {"a": 15.243, "b": 4.735, "c": 10.354, "beta": 128.53}, "sites": [["Sr", "2a", 0, 0, 0], ["In", "4i", 0.4108, 0, 0.302], ["I", "4i", 0.0856, 0, 0.3746], ["I", "4i", 0.324, 0, 0.9203]], "relaxed_in": "r²SCAN+rVV10", "starting_structure": "a calculated one from the Alexandria database"}, "values": {"electron_mass_mₑ": 0.53, "electron_masses_by_direction_mₑ": {"along b": 0.32, "at 8° from the normal to the ab plane": 0.51, "at 8° from a": 1.5}, "electron_density_of_states_mass_mₑ": 0.63, "effective_density_of_conduction_states_at_300_K_per_cm3": 1.3e+19, "conduction_bottom_at": "zone-boundary point k = (1, 0, −0.5)", "distance_to_the_next_conduction_band_eV": 0.09, "hole_mass_mₑ": 1.2, "hole_masses_by_direction_mₑ": {"at 22° from [101]": 0.97, "along b": 1.4, "at 4° from [10−1]": 1.5}, "hole_density_of_states_mass_mₑ": 1.2, "effective_density_of_valence_states_at_300_K_per_cm3": 3.2e+19, "valence_top_at": "Γ", "distance_to_the_next_valence_band_eV": 0.7}, "ground_state": {"method": "r²SCAN+rVV10", "program": "dft", "energy_above_hull_meV_per_atom": 40, "magnetic_order": "none"}, "run_times": {"this_property": ["r²SCAN+rVV10 single point with band energies (7 atoms, 40 k-points, bands at 58 k-points): 25 s on 4 vCPUs (Intel Xeon).", "r²SCAN+rVV10 single point with band energies, 5 runs (7 atoms, 40 k-points): from 10 s (bands at 75 k-points) to 20 s (bands at 320 k-points) on 16 vCPUs (Intel Xeon), summing to 86 s.", "BoltzTraP2, band interpolation and Boltzmann transport (7 atoms, 3 bands, 635 irreducible k-points): 23 s on 4 vCPUs (AMD EPYC).", "Together these used 26 vCPU-minutes."]}}